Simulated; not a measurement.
{"material": "amorphous Al₂Hf₂O₇ on 4H-SiC", "family": "amorphous insulators on GaN and silicon carbide", "design": {"channel": "4H-SiC", "host": "Hf", "guest": "Al", "share": 0.5, "nitrogen": 0}, "what": "one periodic stack of amorphous Al₂Hf₂O₇ and 4H-SiC(0001), with two interfaces", "formula": "Al18Hf18C120H24O75Si120", "method": "Quenched from the melt with the learned potential PET-MAD, and partly relaxed in r²SCAN with the channel's inner planes held. The barriers use this stack's line-up, HSE06 edges for the channel, and dielectric-dependent PBE0 edges for the vibrating glass. The channel is two mirrored halves, whose backs are capped with hydrogen and face each other across a gap.", "check_against_measurements": {"summary": "Barriers for holes were compared with 18 photoemission values from three groups, mostly of simple oxides on GaN. A change of insulator within one group's values was 0.63 eV off, against 1.03 eV for predicting no change, but among the metal oxides alone it was hardly better than predicting no change. Barriers for electrons failed the same check (1.6 eV off, no better than no change), and oxynitrides, the interface's own dipole and the other properties are unchecked.", "properties": {"barrier for holes": {"bar": "missed, with an error in a change of 0.63 eV, where 0.5 was allowed and predicting no change gives 1.03", "least_change_taken_as_resolved": "0.65 eV"}}, "failed": {"barrier for electrons": "an error in a change of 1.63 eV, against a bar of 0.50 and 1.60 for predicting no change"}}, "known_limit": "Against 12 measured cases on GaN and SiC, ten of this method's conduction edges were within about 0.8 eV, as often high as low. MgO's was about 3 eV too low, and that of an oxide of Al and Ti 1.5 eV too high. So a change in the barrier for electrons between insulators was no better than predicting none.", "caveats": ["By our own rule, a cell is partly crystallised if its cations' strongest Bragg peak is over half a perfect crystal's. Glassy ones have 0.15 to 0.4 of it, and some lie between.", "The hybrid's gaps of these glasses can miss those of real films by about 2 eV either way. Silica's is 9.9 eV against a measured 8.9 (Afanas'ev and Stesmans, 2000), and MgO's barriers on GaN are 2.3 eV for holes and 0.1 for electrons, against a measured 1.2 and 2.8 (Supardan and colleagues, 2019)."], "against_photoemission": "In this design's mean, the insulator's conduction edge over the channel's valence edge is within 0.1 eV of one group's measured value, and the barrier for holes is 0.73 eV above one group's measured value.", "quench_ps": 13.8, "partly_crystallised": false, "strongest_bragg_peak_of_the_cations": 0.185, "barriers_ev": {"electrons": 0.98, "holes": 2.525}, "r2scan_gap_at_one_k_point_ev": 2.708, "largest_force_left_ev_angstrom": 0.045, "structure_from_learned_potential": {"lattice_angstrom": [[9.228, 5.328, 0.0], [-9.228, 5.328, 0.0], [0.0, 0.0, 43.165]], "sites_fractional": [["Si", 0.0004, 0.5008, 0.6363], ["Si", 0.1652, 0.8318, 0.6341], ["Si", 0.9941, 0.9972, 0.6328], ["Si", 0.1624, 0.3276, 0.635], ["Si", 0.3284, 0.6632, 0.6359], ["Si", 0.3242, 0.1616, 0.6354], ["Si", 0.4949, 0.4984, 0.636], ["Si", 0.6636, 0.8313, 0.634], ["Si", 0.4942, 0.9993, 0.6349], ["Si", 0.6633, 0.3328, 0.6347], ["Si", 0.8272, 0.6592, 0.6347], ["Si", 0.8305, 0.1646, 0.6342], ["C", 0.1647, 0.6653, 0.6203], ["C", 0.3306, 0.9994, 0.6199], ["C", 0.1616, 0.1635, 0.6194], ["C", 0.3289, 0.497, 0.6207], ["C", 0.4955, 0.8321, 0.6215], ["C", 0.4953, 0.3309, 0.6217], ["C", 0.6625, 0.6628, 0.6202], ["C", 0.829, 0.9984, 0.6192], ["C", 0.662, 0.1655, 0.6206], ["C", 0.8312, 0.4965, 0.6207], ["C", 0.9952, 0.8285, 0.6208], ["C", 0.9984, 0.3327, 0.6211], ["Si", 0.1665, 0.6661, 0.5767], ["Si", 0.3331, 0.0001, 0.5764], ["Si", 0.166, 0.1665, 0.5762], ["Si", 0.3325, 0.4995, 0.5769], ["Si", 0.4988, 0.8331, 0.577], ["Si", 0.4991, 0.333, 0.5771], ["Si", 0.6658, 0.6657, 0.5766], ["Si", 0.8326, 0.9999, 0.576], ["Si", 0.6656, 0.1665, 0.5766], ["Si", 0.8331, 0.4993, 0.5767], ["Si", 0.9989, 0.8322, 0.5766], ["Si", 0.0001, 0.3336, 0.577], ["C", 0.1667, 0.5, 0.5621], ["C", 0.3333, 0.8333, 0.5621], ["C", 0.1667, 1.0, 0.5621], ["C", 0.3333, 0.3333, 0.5621], ["C", 0.5, 0.6667, 0.5621], ["C", 0.5, 0.1667, 0.5621], ["C", 0.6667, 0.5, 0.5621], ["C", 0.8333, 0.8333, 0.5621], ["C", 0.6667, 1.0, 0.5621], ["C", 0.8333, 0.3333, 0.5621], ["C", 0.0, 0.6667, 0.5621], ["C", 0.0, 0.1667, 0.5621], ["Si", 0.1667, 0.5, 0.5182], ["Si", 0.3333, 0.8333, 0.5182], ["Si", 0.1667, 1.0, 0.5182], ["Si", 0.3333, 0.3333, 0.5182], ["Si", 0.5, 0.6667, 0.5182], ["Si", 0.5, 0.1667, 0.5182], ["Si", 0.6667, 0.5, 0.5182], ["Si", 0.8333, 0.8333, 0.5182], ["Si", 0.6667, 1.0, 0.5182], ["Si", 0.8333, 0.3333, 0.5182], ["Si", 0.0, 0.6667, 0.5182], ["Si", 0.0, 0.1667, 0.5182], ["C", 0.1667, 0.6667, 0.5036], ["C", 0.3333, 0.0, 0.5036], ["C", 0.1667, 0.1667, 0.5036], ["C", 0.3333, 0.5, 0.5036], ["C", 0.5, 0.8333, 0.5036], ["C", 0.5, 0.3333, 0.5036], ["C", 0.6667, 0.6667, 0.5036], ["C", 0.8333, 0.0, 0.5036], ["C", 0.6667, 0.1667, 0.5036], ["C", 0.8333, 0.5, 0.5036], ["C", 0.0, 0.8333, 0.5036], ["C", 0.0, 0.3333, 0.5036], ["Si", 0.1667, 0.6667, 0.4599], ["Si", 0.3333, 0.0, 0.4599], ["Si", 0.1667, 0.1667, 0.4599], ["Si", 0.3333, 0.5, 0.4599], ["Si", 0.5, 0.8333, 0.4599], ["Si", 0.5, 0.3333, 0.4599], ["Si", 0.6667, 0.6667, 0.4599], ["Si", 0.8333, 0.0, 0.4599], ["Si", 0.6667, 0.1667, 0.4599], ["Si", 0.8333, 0.5, 0.4599], ["Si", 0.0, 0.8333, 0.4599], ["Si", 0.0, 0.3333, 0.4599], ["C", 1.0, 0.5, 0.4454], ["C", 0.1667, 0.8333, 0.4454], ["C", 0.0, 0.0, 0.4454], ["C", 0.1667, 0.3333, 0.4454], ["C", 0.3333, 0.6667, 0.4454], ["C", 0.3333, 0.1667, 0.4454], ["C", 0.5, 0.5, 0.4454], ["C", 0.6667, 0.8333, 0.4454], ["C", 0.5, 1.0, 0.4454], ["C", 0.6667, 0.3333, 0.4454], ["C", 0.8333, 0.6667, 0.4454], ["C", 0.8333, 0.1667, 0.4454], ["Si", 1.0, 0.5, 0.4015], ["Si", 0.1667, 0.8333, 0.4015], ["Si", 0.0, 0.0, 0.4015], ["Si", 0.1667, 0.3333, 0.4015], ["Si", 0.3333, 0.6667, 0.4015], ["Si", 0.3333, 0.1667, 0.4015], ["Si", 0.5, 0.5, 0.4015], ["Si", 0.6667, 0.8333, 0.4015], ["Si", 0.5, 1.0, 0.4015], ["Si", 0.6667, 0.3333, 0.4015], ["Si", 0.8333, 0.6667, 0.4015], ["Si", 0.8333, 0.1667, 0.4015], ["C", 0.1667, 0.6667, 0.3869], ["C", 0.3333, 0.0, 0.3869], ["C", 0.1667, 0.1667, 0.3869], ["C", 0.3333, 0.5, 0.3869], ["C", 0.5, 0.8333, 0.3869], ["C", 0.5, 0.3333, 0.3869], ["C", 0.6667, 0.6667, 0.3869], ["C", 0.8333, 0.0, 0.3869], ["C", 0.6667, 0.1667, 0.3869], ["C", 0.8333, 0.5, 0.3869], ["C", 0.0, 0.8333, 0.3869], ["C", 0.0, 0.3333, 0.3869], ["H", 0.1667, 0.6667, 0.3621], ["H", 0.3333, 0.0, 0.3621], ["H", 0.1667, 0.1667, 0.3621], ["H", 0.3333, 0.5, 0.3621], ["H", 0.5, 0.8333, 0.3621], ["H", 0.5, 0.3333, 0.3621], ["H", 0.6667, 0.6667, 0.3621], ["H", 0.8333, 0.0, 0.3621], ["H", 0.6667, 0.1667, 0.3621], ["H", 0.8333, 0.5, 0.3621], ["H", 0.0, 0.8333, 0.3621], ["H", 0.0, 0.3333, 0.3621], ["Si", 0.0008, 0.5057, 0.9995], ["Si", 0.1677, 0.837, 0.9977], ["Si", 0.0062, 0.0067, 0.0007], ["Si", 0.1673, 0.3385, 0.9994], ["Si", 0.335, 0.6729, 0.9984], ["Si", 0.3336, 0.1725, 0.0004], ["Si", 0.5, 0.5029, 0.0006], ["Si", 0.6695, 0.8437, 0.0007], ["Si", 0.5069, 0.0086, 0.9979], ["Si", 0.6709, 0.3429, 0.0009], ["Si", 0.8381, 0.6759, 0.0], ["Si", 0.8381, 0.1752, 0.9996], ["C", 0.1685, 0.6721, 0.0135], ["C", 0.3362, 0.0043, 0.0122], ["C", 0.1692, 0.1727, 0.0154], ["C", 0.3345, 0.5055, 0.0138], ["C", 0.5017, 0.8398, 0.014], ["C", 0.501, 0.337, 0.0149], ["C", 0.6682, 0.6732, 0.0136], ["C", 0.8377, 0.0066, 0.0143], ["C", 0.67, 0.1742, 0.0143], ["C", 0.836, 0.5085, 0.0148], ["C", 0.0038, 0.8386, 0.0146], ["C", 0.0024, 0.3398, 0.0143], ["Si", 0.167, 0.6677, 0.0576], ["Si", 0.3338, 0.0003, 0.0574], ["Si", 0.1671, 0.1677, 0.0586], ["Si", 0.3333, 0.501, 0.0579], ["Si", 0.5, 0.8345, 0.0579], ["Si", 0.4999, 0.3336, 0.0585], ["Si", 0.667, 0.6679, 0.0581], ["Si", 0.8341, 0.0012, 0.0583], ["Si", 0.6671, 0.1678, 0.058], ["Si", 0.834, 0.5015, 0.0584], ["Si", 0.0009, 0.8339, 0.0582], ["Si", 0.0003, 0.3344, 0.058], ["C", 0.1667, 0.5, 0.0728], ["C", 0.3333, 0.8333, 0.0728], ["C", 0.1667, 1.0, 0.0728], ["C", 0.3333, 0.3333, 0.0728], ["C", 0.5, 0.6667, 0.0728], ["C", 0.5, 0.1667, 0.0728], ["C", 0.6667, 0.5, 0.0728], ["C", 0.8333, 0.8333, 0.0728], ["C", 0.6667, 1.0, 0.0728], ["C", 0.8333, 0.3333, 0.0728], ["C", 0.0, 0.6667, 0.0728], ["C", 0.0, 0.1667, 0.0728], ["Si", 0.1667, 0.5, 0.1167], ["Si", 0.3333, 0.8333, 0.1167], ["Si", 0.1667, 1.0, 0.1167], ["Si", 0.3333, 0.3333, 0.1167], ["Si", 0.5, 0.6667, 0.1167], ["Si", 0.5, 0.1667, 0.1167], ["Si", 0.6667, 0.5, 0.1167], ["Si", 0.8333, 0.8333, 0.1167], ["Si", 0.6667, 1.0, 0.1167], ["Si", 0.8333, 0.3333, 0.1167], ["Si", 0.0, 0.6667, 0.1167], ["Si", 0.0, 0.1667, 0.1167], ["C", 0.1667, 0.6667, 0.1313], ["C", 0.3333, 0.0, 0.1313], ["C", 0.1667, 0.1667, 0.1313], ["C", 0.3333, 0.5, 0.1313], ["C", 0.5, 0.8333, 0.1313], ["C", 0.5, 0.3333, 0.1313], ["C", 0.6667, 0.6667, 0.1313], ["C", 0.8333, 0.0, 0.1313], ["C", 0.6667, 0.1667, 0.1313], ["C", 0.8333, 0.5, 0.1313], ["C", 0.0, 0.8333, 0.1313], ["C", 0.0, 0.3333, 0.1313], ["Si", 0.1667, 0.6667, 0.175], ["Si", 0.3333, 0.0, 0.175], ["Si", 0.1667, 0.1667, 0.175], ["Si", 0.3333, 0.5, 0.175], ["Si", 0.5, 0.8333, 0.175], ["Si", 0.5, 0.3333, 0.175], ["Si", 0.6667, 0.6667, 0.175], ["Si", 0.8333, 0.0, 0.175], ["Si", 0.6667, 0.1667, 0.175], ["Si", 0.8333, 0.5, 0.175], ["Si", 0.0, 0.8333, 0.175], ["Si", 0.0, 0.3333, 0.175], ["C", 1.0, 0.5, 0.1895], ["C", 0.1667, 0.8333, 0.1895], ["C", 0.0, 0.0, 0.1895], ["C", 0.1667, 0.3333, 0.1895], ["C", 0.3333, 0.6667, 0.1895], ["C", 0.3333, 0.1667, 0.1895], ["C", 0.5, 0.5, 0.1895], ["C", 0.6667, 0.8333, 0.1895], ["C", 0.5, 1.0, 0.1895], ["C", 0.6667, 0.3333, 0.1895], ["C", 0.8333, 0.6667, 0.1895], ["C", 0.8333, 0.1667, 0.1895], ["Si", 1.0, 0.5, 0.2333], ["Si", 0.1667, 0.8333, 0.2333], ["Si", 0.0, 0.0, 0.2333], ["Si", 0.1667, 0.3333, 0.2333], ["Si", 0.3333, 0.6667, 0.2333], ["Si", 0.3333, 0.1667, 0.2333], ["Si", 0.5, 0.5, 0.2333], ["Si", 0.6667, 0.8333, 0.2333], ["Si", 0.5, 1.0, 0.2333], ["Si", 0.6667, 0.3333, 0.2333], ["Si", 0.8333, 0.6667, 0.2333], ["Si", 0.8333, 0.1667, 0.2333], ["C", 0.1667, 0.6667, 0.2479], ["C", 0.3333, 0.0, 0.2479], ["C", 0.1667, 0.1667, 0.2479], ["C", 0.3333, 0.5, 0.2479], ["C", 0.5, 0.8333, 0.2479], ["C", 0.5, 0.3333, 0.2479], ["C", 0.6667, 0.6667, 0.2479], ["C", 0.8333, 0.0, 0.2479], ["C", 0.6667, 0.1667, 0.2479], ["C", 0.8333, 0.5, 0.2479], ["C", 0.0, 0.8333, 0.2479], ["C", 0.0, 0.3333, 0.2479], ["H", 0.1667, 0.6667, 0.2727], ["H", 0.3333, 0.0, 0.2727], ["H", 0.1667, 0.1667, 0.2727], ["H", 0.3333, 0.5, 0.2727], ["H", 0.5, 0.8333, 0.2727], ["H", 0.5, 0.3333, 0.2727], ["H", 0.6667, 0.6667, 0.2727], ["H", 0.8333, 0.0, 0.2727], ["H", 0.6667, 0.1667, 0.2727], ["H", 0.8333, 0.5, 0.2727], ["H", 0.0, 0.8333, 0.2727], ["H", 0.0, 0.3333, 0.2727], ["O", 0.147, 0.49, 0.7301], ["Al", 0.6876, 0.0243, 0.943], ["O", 0.5264, 0.6954, 0.9066], ["O", 0.7434, 0.9078, 0.7322], ["Hf", 0.8494, 0.4385, 0.927], ["Hf", 0.5193, 0.2195, 0.8206], ["O", 0.6786, 0.1452, 0.7278], ["O", 0.1543, 0.8366, 0.9596], ["Hf", 0.7534, 0.6241, 0.8121], ["O", 0.9185, 0.6288, 0.9044], ["O", 0.0944, 0.0791, 0.9095], ["O", 0.1867, 0.3228, 0.8456], ["Hf", 0.8168, 0.8258, 0.6995], ["O", 0.1667, 0.3157, 0.6737], ["Al", 0.749, 0.1044, 0.8635], ["O", 0.2752, 0.5055, 0.8942], ["O", 0.1156, 0.7326, 0.7284], ["Al", 0.0372, 0.6931, 0.8706], ["Al", 0.1736, 0.1926, 0.942], ["O", 0.2345, 0.4679, 0.784], ["O", 0.8408, 0.4439, 0.7249], ["O", 0.9088, 0.6135, 0.784], ["O", 0.4394, 0.3294, 0.8488], ["Al", 0.0294, 0.5463, 0.713], ["O", 0.0743, 0.9205, 0.7817], ["O", 0.3051, 0.0713, 0.7297], ["Hf", 0.8609, 0.8551, 0.8657], ["O", 0.5968, 0.1234, 0.8526], ["O", 0.4331, 0.5796, 0.8391], ["O", 0.5989, 0.2153, 0.7791], ["O", 0.6533, 0.2697, 0.9093], ["Hf", 0.3234, 0.494, 0.7007], ["O", 0.0132, 0.1855, 0.7344], ["Al", 0.5353, 0.0798, 0.8943], ["O", 0.1634, 0.6525, 0.8867], ["O", 0.7389, 0.6451, 0.7264], ["Hf", 0.9259, 0.0005, 0.7635], ["O", 0.2957, 0.0477, 0.8348], ["O", 0.8288, 0.833, 0.9104], ["O", 0.4852, 0.4979, 0.6741], ["Hf", 0.0221, 0.8583, 0.9298], ["O", 0.1813, 0.84, 0.6715], ["Al", 0.6743, 0.8892, 0.8076], ["O", 0.012, 0.5386, 0.841], ["Hf", 0.4564, 0.5081, 0.8799], ["O", 0.7421, 0.0331, 0.7805], ["Hf", 0.0907, 0.441, 0.8707], ["O", 0.0027, 0.9411, 0.7258], ["Al", 0.6304, 0.9738, 0.7463], ["O", 0.5309, 0.0161, 0.9602], ["O", 0.164, 0.3272, 0.9619], ["O", 0.297, 0.1451, 0.6725], ["Hf", 0.3343, 0.6841, 0.7677], ["O", 0.9181, 0.3601, 0.777], ["O", 0.9855, 0.5025, 0.9622], ["Al", 0.7183, 0.4864, 0.7034], ["O", 0.8158, 0.1623, 0.6715], ["O", 0.7427, 0.948, 0.8461], ["Hf", 0.3547, 0.4149, 0.812], ["O", 0.8129, 0.6437, 0.6733], ["O", 0.7026, 0.6635, 0.8542], ["O", 0.9497, 0.3619, 0.903], ["O", 0.0067, 0.5129, 0.6736], ["O", 0.0297, 0.0161, 0.9627], ["Al", 0.1173, 0.9387, 0.8213], ["Al", 0.906, 0.4695, 0.8076], ["O", 0.3287, 0.1862, 0.9617], ["O", 0.3356, 0.6794, 0.9609], ["O", 0.2969, 0.3132, 0.7278], ["O", 0.332, 0.312, 0.9076], ["O", 0.5679, 0.5394, 0.7877], ["O", 0.3236, 0.6516, 0.6739], ["O", 0.4532, 0.6077, 0.7362], ["Al", 0.0722, 0.3366, 0.7616], ["O", 0.7255, 0.4192, 0.8213], ["Al", 0.0257, 0.1841, 0.8299], ["O", 0.4979, 0.0181, 0.6747], ["Al", 0.4022, 0.2441, 0.748], ["O", 0.7953, 0.827, 0.7962], ["O", 0.5106, 0.5014, 0.9626], ["Al", 0.6723, 0.1684, 0.688], ["O", 0.9844, 0.9945, 0.6709], ["Hf", 0.5033, 0.3053, 0.9303], ["O", 0.7015, 0.0564, 0.9026], ["O", 0.9713, 0.7661, 0.8377], ["Al", 0.071, 0.7595, 0.7678], ["Al", 0.7514, 0.2973, 0.7542], ["O", 0.6676, 0.33, 0.6745], ["O", 0.9133, 0.237, 0.8475], ["Hf", 0.1451, 0.1363, 0.7038], ["Hf", 0.2494, 0.1325, 0.8762], ["O", 0.6141, 0.503, 0.9089], ["O", 0.2075, 0.7446, 0.7863], ["O", 0.0999, 0.8813, 0.8849], ["O", 0.6729, 0.8574, 0.9612], ["O", 0.0403, 0.034, 0.8427], ["O", 0.3933, 0.1187, 0.9013], ["O", 0.5681, 0.3867, 0.7325], ["O", 0.4392, 0.8678, 0.7361], ["O", 0.8415, 0.6959, 0.9612], ["Hf", 0.6578, 0.6762, 0.9367], ["Hf", 0.3355, 0.7042, 0.9153], ["O", 0.3787, 0.2559, 0.7882], ["O", 0.6736, 0.3606, 0.9629], ["O", 0.4255, 0.894, 0.8992], ["O", 0.5019, 0.7883, 0.793], ["Hf", 0.3088, 0.9115, 0.7078], ["Al", 0.5777, 0.5535, 0.7473], ["O", 0.8319, 0.1674, 0.9619], ["O", 0.6729, 0.8294, 0.6713], ["O", 0.0423, 0.186, 0.7903]]}, "structure_after_r2scan": {"lattice_angstrom": [[9.228, 5.328, 0.0], [-9.228, 5.328, 0.0], [0.0, 0.0, 43.165]], "sites_fractional": [["Si", 0.0003, 0.4985, 0.6363], ["Si", 0.1658, 0.8304, 0.6345], ["Si", 0.9939, 0.9952, 0.6328], ["Si", 0.162, 0.3252, 0.6351], ["Si", 0.3283, 0.6612, 0.6364], ["Si", 0.325, 0.1603, 0.6353], ["Si", 0.4957, 0.4966, 0.6359], ["Si", 0.6647, 0.8296, 0.6345], ["Si", 0.4946, 0.9969, 0.635], ["Si", 0.6636, 0.3303, 0.6348], ["Si", 0.8272, 0.6567, 0.6346], ["Si", 0.8311, 0.1628, 0.6342], ["C", 0.165, 0.6638, 0.6206], ["C", 0.331, 0.9978, 0.6201], ["C", 0.1616, 0.1617, 0.6194], ["C", 0.329, 0.4955, 0.6211], ["C", 0.496, 0.8299, 0.6219], ["C", 0.4962, 0.3295, 0.6218], ["C", 0.663, 0.6614, 0.6203], ["C", 0.8292, 0.9967, 0.6192], ["C", 0.6623, 0.1634, 0.6206], ["C", 0.8313, 0.4942, 0.6207], ["C", 0.9956, 0.8269, 0.621], ["C", 0.9986, 0.331, 0.6211], ["Si", 0.1666, 0.6659, 0.5769], ["Si", 0.3332, 0.9998, 0.5765], ["Si", 0.1658, 0.1661, 0.5762], ["Si", 0.3324, 0.4992, 0.577], ["Si", 0.4988, 0.8326, 0.5771], ["Si", 0.4993, 0.3327, 0.5771], ["Si", 0.6658, 0.6655, 0.5767], ["Si", 0.8326, 0.9996, 0.5761], ["Si", 0.6655, 0.1661, 0.5766], ["Si", 0.8331, 0.4989, 0.5767], ["Si", 0.9991, 0.8317, 0.5767], ["Si", 0.0002, 0.3332, 0.577], ["C", 0.1667, 0.5, 0.5621], ["C", 0.3333, 0.8333, 0.5621], ["C", 0.1667, 1.0, 0.5621], ["C", 0.3333, 0.3333, 0.5621], ["C", 0.5, 0.6667, 0.5621], ["C", 0.5, 0.1667, 0.5621], ["C", 0.6667, 0.5, 0.5621], ["C", 0.8333, 0.8333, 0.5621], ["C", 0.6667, 1.0, 0.5621], ["C", 0.8333, 0.3333, 0.5621], ["C", 0.0, 0.6667, 0.5621], ["C", 0.0, 0.1667, 0.5621], ["Si", 0.1667, 0.5, 0.5182], ["Si", 0.3333, 0.8333, 0.5182], ["Si", 0.1667, 1.0, 0.5182], ["Si", 0.3333, 0.3333, 0.5182], ["Si", 0.5, 0.6667, 0.5182], ["Si", 0.5, 0.1667, 0.5182], ["Si", 0.6667, 0.5, 0.5182], ["Si", 0.8333, 0.8333, 0.5182], ["Si", 0.6667, 1.0, 0.5182], ["Si", 0.8333, 0.3333, 0.5182], ["Si", 0.0, 0.6667, 0.5182], ["Si", 0.0, 0.1667, 0.5182], ["C", 0.1667, 0.6667, 0.5036], ["C", 0.3333, 0.0, 0.5036], ["C", 0.1667, 0.1667, 0.5036], ["C", 0.3333, 0.5, 0.5036], ["C", 0.5, 0.8333, 0.5036], ["C", 0.5, 0.3333, 0.5036], ["C", 0.6667, 0.6667, 0.5036], ["C", 0.8333, 0.0, 0.5036], ["C", 0.6667, 0.1667, 0.5036], ["C", 0.8333, 0.5, 0.5036], ["C", 0.0, 0.8333, 0.5036], ["C", 0.0, 0.3333, 0.5036], ["Si", 0.1667, 0.6667, 0.4599], ["Si", 0.3333, 0.0, 0.4599], ["Si", 0.1667, 0.1667, 0.4599], ["Si", 0.3333, 0.5, 0.4599], ["Si", 0.5, 0.8333, 0.4599], ["Si", 0.5, 0.3333, 0.4599], ["Si", 0.6667, 0.6667, 0.4599], ["Si", 0.8333, 0.0, 0.4599], ["Si", 0.6667, 0.1667, 0.4599], ["Si", 0.8333, 0.5, 0.4599], ["Si", 0.0, 0.8333, 0.4599], ["Si", 0.0, 0.3333, 0.4599], ["C", 1.0, 0.5, 0.4454], ["C", 0.1667, 0.8333, 0.4454], ["C", 0.0, 0.0, 0.4454], ["C", 0.1667, 0.3333, 0.4454], ["C", 0.3333, 0.6667, 0.4454], ["C", 0.3333, 0.1667, 0.4454], ["C", 0.5, 0.5, 0.4454], ["C", 0.6667, 0.8333, 0.4454], ["C", 0.5, 1.0, 0.4454], ["C", 0.6667, 0.3333, 0.4454], ["C", 0.8333, 0.6667, 0.4454], ["C", 0.8333, 0.1667, 0.4454], ["Si", 1.0, 0.5, 0.4015], ["Si", 0.1667, 0.8333, 0.4015], ["Si", 0.0, 0.0, 0.4015], ["Si", 0.1667, 0.3333, 0.4015], ["Si", 0.3333, 0.6667, 0.4015], ["Si", 0.3333, 0.1667, 0.4015], ["Si", 0.5, 0.5, 0.4015], ["Si", 0.6667, 0.8333, 0.4015], ["Si", 0.5, 1.0, 0.4015], ["Si", 0.6667, 0.3333, 0.4015], ["Si", 0.8333, 0.6667, 0.4015], ["Si", 0.8333, 0.1667, 0.4015], ["C", 0.1667, 0.6667, 0.3869], ["C", 0.3333, 0.0, 0.3869], ["C", 0.1667, 0.1667, 0.3869], ["C", 0.3333, 0.5, 0.3869], ["C", 0.5, 0.8333, 0.3869], ["C", 0.5, 0.3333, 0.3869], ["C", 0.6667, 0.6667, 0.3869], ["C", 0.8333, 0.0, 0.3869], ["C", 0.6667, 0.1667, 0.3869], ["C", 0.8333, 0.5, 0.3869], ["C", 0.0, 0.8333, 0.3869], ["C", 0.0, 0.3333, 0.3869], ["H", 0.1667, 0.6667, 0.3621], ["H", 0.3333, 0.0, 0.3621], ["H", 0.1667, 0.1667, 0.3621], ["H", 0.3333, 0.5, 0.3621], ["H", 0.5, 0.8333, 0.3621], ["H", 0.5, 0.3333, 0.3621], ["H", 0.6667, 0.6667, 0.3621], ["H", 0.8333, 0.0, 0.3621], ["H", 0.6667, 0.1667, 0.3621], ["H", 0.8333, 0.5, 0.3621], ["H", 0.0, 0.8333, 0.3621], ["H", 0.0, 0.3333, 0.3621], ["Si", 0.0015, 0.5028, 0.9998], ["Si", 0.1687, 0.8348, 0.9984], ["Si", 0.0066, 0.0041, 0.0008], ["Si", 0.1682, 0.3355, 0.9993], ["Si", 0.3353, 0.6698, 0.9985], ["Si", 0.3348, 0.1698, 0.0008], ["Si", 0.5007, 0.5005, 0.0007], ["Si", 0.6695, 0.8398, 0.0006], ["Si", 0.5076, 0.0058, 0.9983], ["Si", 0.6715, 0.3399, 0.0011], ["Si", 0.8393, 0.6735, 0.0004], ["Si", 0.8378, 0.1722, 0.9997], ["C", 0.1692, 0.6695, 0.0136], ["C", 0.3371, 0.0023, 0.0126], ["C", 0.1699, 0.1704, 0.0154], ["C", 0.335, 0.5029, 0.0138], ["C", 0.502, 0.8368, 0.014], ["C", 0.5018, 0.335, 0.0149], ["C", 0.6691, 0.6709, 0.0138], ["C", 0.8378, 0.0038, 0.0142], ["C", 0.6707, 0.172, 0.0146], ["C", 0.8366, 0.506, 0.0149], ["C", 0.0045, 0.8369, 0.0148], ["C", 0.0031, 0.337, 0.0142], ["Si", 0.1671, 0.6671, 0.0577], ["Si", 0.3341, 1.0, 0.0575], ["Si", 0.1671, 0.1673, 0.0586], ["Si", 0.3331, 0.5004, 0.0578], ["Si", 0.5, 0.8338, 0.0579], ["Si", 0.4999, 0.3331, 0.0585], ["Si", 0.667, 0.6676, 0.0582], ["Si", 0.8341, 0.0007, 0.0582], ["Si", 0.6672, 0.1674, 0.0581], ["Si", 0.8341, 0.5011, 0.0584], ["Si", 0.0009, 0.8336, 0.0584], ["Si", 0.0004, 0.3338, 0.058], ["C", 0.1667, 0.5, 0.0728], ["C", 0.3333, 0.8333, 0.0728], ["C", 0.1667, 1.0, 0.0728], ["C", 0.3333, 0.3333, 0.0728], ["C", 0.5, 0.6667, 0.0728], ["C", 0.5, 0.1667, 0.0728], ["C", 0.6667, 0.5, 0.0728], ["C", 0.8333, 0.8333, 0.0728], ["C", 0.6667, 1.0, 0.0728], ["C", 0.8333, 0.3333, 0.0728], ["C", 0.0, 0.6667, 0.0728], ["C", 0.0, 0.1667, 0.0728], ["Si", 0.1667, 0.5, 0.1167], ["Si", 0.3333, 0.8333, 0.1167], ["Si", 0.1667, 1.0, 0.1167], ["Si", 0.3333, 0.3333, 0.1167], ["Si", 0.5, 0.6667, 0.1167], ["Si", 0.5, 0.1667, 0.1167], ["Si", 0.6667, 0.5, 0.1167], ["Si", 0.8333, 0.8333, 0.1167], ["Si", 0.6667, 1.0, 0.1167], ["Si", 0.8333, 0.3333, 0.1167], ["Si", 0.0, 0.6667, 0.1167], ["Si", 0.0, 0.1667, 0.1167], ["C", 0.1667, 0.6667, 0.1313], ["C", 0.3333, 0.0, 0.1313], ["C", 0.1667, 0.1667, 0.1313], ["C", 0.3333, 0.5, 0.1313], ["C", 0.5, 0.8333, 0.1313], ["C", 0.5, 0.3333, 0.1313], ["C", 0.6667, 0.6667, 0.1313], ["C", 0.8333, 0.0, 0.1313], ["C", 0.6667, 0.1667, 0.1313], ["C", 0.8333, 0.5, 0.1313], ["C", 0.0, 0.8333, 0.1313], ["C", 0.0, 0.3333, 0.1313], ["Si", 0.1667, 0.6667, 0.175], ["Si", 0.3333, 0.0, 0.175], ["Si", 0.1667, 0.1667, 0.175], ["Si", 0.3333, 0.5, 0.175], ["Si", 0.5, 0.8333, 0.175], ["Si", 0.5, 0.3333, 0.175], ["Si", 0.6667, 0.6667, 0.175], ["Si", 0.8333, 0.0, 0.175], ["Si", 0.6667, 0.1667, 0.175], ["Si", 0.8333, 0.5, 0.175], ["Si", 0.0, 0.8333, 0.175], ["Si", 0.0, 0.3333, 0.175], ["C", 1.0, 0.5, 0.1895], ["C", 0.1667, 0.8333, 0.1895], ["C", 0.0, 0.0, 0.1895], ["C", 0.1667, 0.3333, 0.1895], ["C", 0.3333, 0.6667, 0.1895], ["C", 0.3333, 0.1667, 0.1895], ["C", 0.5, 0.5, 0.1895], ["C", 0.6667, 0.8333, 0.1895], ["C", 0.5, 1.0, 0.1895], ["C", 0.6667, 0.3333, 0.1895], ["C", 0.8333, 0.6667, 0.1895], ["C", 0.8333, 0.1667, 0.1895], ["Si", 1.0, 0.5, 0.2333], ["Si", 0.1667, 0.8333, 0.2333], ["Si", 0.0, 0.0, 0.2333], ["Si", 0.1667, 0.3333, 0.2333], ["Si", 0.3333, 0.6667, 0.2333], ["Si", 0.3333, 0.1667, 0.2333], ["Si", 0.5, 0.5, 0.2333], ["Si", 0.6667, 0.8333, 0.2333], ["Si", 0.5, 1.0, 0.2333], ["Si", 0.6667, 0.3333, 0.2333], ["Si", 0.8333, 0.6667, 0.2333], ["Si", 0.8333, 0.1667, 0.2333], ["C", 0.1667, 0.6667, 0.2479], ["C", 0.3333, 0.0, 0.2479], ["C", 0.1667, 0.1667, 0.2479], ["C", 0.3333, 0.5, 0.2479], ["C", 0.5, 0.8333, 0.2479], ["C", 0.5, 0.3333, 0.2479], ["C", 0.6667, 0.6667, 0.2479], ["C", 0.8333, 0.0, 0.2479], ["C", 0.6667, 0.1667, 0.2479], ["C", 0.8333, 0.5, 0.2479], ["C", 0.0, 0.8333, 0.2479], ["C", 0.0, 0.3333, 0.2479], ["H", 0.1667, 0.6667, 0.2727], ["H", 0.3333, 0.0, 0.2727], ["H", 0.1667, 0.1667, 0.2727], ["H", 0.3333, 0.5, 0.2727], ["H", 0.5, 0.8333, 0.2727], ["H", 0.5, 0.3333, 0.2727], ["H", 0.6667, 0.6667, 0.2727], ["H", 0.8333, 0.0, 0.2727], ["H", 0.6667, 0.1667, 0.2727], ["H", 0.8333, 0.5, 0.2727], ["H", 0.0, 0.8333, 0.2727], ["H", 0.0, 0.3333, 0.2727], ["O", 0.1479, 0.4767, 0.7302], ["Al", 0.6873, 0.0173, 0.9433], ["O", 0.5308, 0.6834, 0.9061], ["O", 0.7458, 0.8926, 0.733], ["Hf", 0.8531, 0.4254, 0.9272], ["Hf", 0.5235, 0.2046, 0.8201], ["O", 0.6844, 0.134, 0.7276], ["O", 0.1565, 0.8339, 0.9604], ["Hf", 0.7555, 0.6079, 0.8119], ["O", 0.9231, 0.6147, 0.9045], ["O", 0.1024, 0.071, 0.9098], ["O", 0.1921, 0.3039, 0.846], ["Hf", 0.8198, 0.8178, 0.6991], ["O", 0.1665, 0.3122, 0.6738], ["Al", 0.7526, 0.0891, 0.8637], ["O", 0.2804, 0.492, 0.894], ["O", 0.1189, 0.7185, 0.7285], ["Al", 0.042, 0.68, 0.8711], ["Al", 0.178, 0.1877, 0.9421], ["O", 0.2384, 0.4542, 0.7841], ["O", 0.8433, 0.4323, 0.7252], ["O", 0.912, 0.5983, 0.7841], ["O", 0.4463, 0.3155, 0.8484], ["Al", 0.0313, 0.5334, 0.713], ["O", 0.0761, 0.9041, 0.7818], ["O", 0.314, 0.0591, 0.7291], ["Hf", 0.8637, 0.8376, 0.8654], ["O", 0.6009, 0.1092, 0.8527], ["O", 0.4347, 0.562, 0.8388], ["O", 0.6083, 0.2034, 0.7793], ["O", 0.6567, 0.2555, 0.9099], ["Hf", 0.3253, 0.4873, 0.7004], ["O", 0.0143, 0.1732, 0.7349], ["Al", 0.5403, 0.0688, 0.8942], ["O", 0.1724, 0.6424, 0.8857], ["O", 0.7435, 0.6363, 0.7269], ["Hf", 0.9299, 0.9865, 0.7638], ["O", 0.2985, 0.0322, 0.8347], ["O", 0.8326, 0.8221, 0.9099], ["O", 0.487, 0.4952, 0.674], ["Hf", 0.026, 0.8535, 0.9304], ["O", 0.183, 0.8389, 0.672], ["Al", 0.6778, 0.8752, 0.808], ["O", 0.0143, 0.5217, 0.8411], ["Hf", 0.4628, 0.4958, 0.8798], ["O", 0.7449, 0.0184, 0.7807], ["Hf", 0.0965, 0.4278, 0.8707], ["O", 0.0071, 0.9314, 0.7256], ["Al", 0.636, 0.9636, 0.7461], ["O", 0.5333, 0.0134, 0.9608], ["O", 0.1664, 0.3216, 0.9619], ["O", 0.2991, 0.1458, 0.6724], ["Hf", 0.3403, 0.6731, 0.7686], ["O", 0.9232, 0.3462, 0.7772], ["O", 0.9871, 0.4987, 0.9624], ["Al", 0.7225, 0.4786, 0.7038], ["O", 0.8178, 0.1595, 0.6714], ["O", 0.7457, 0.9323, 0.8466], ["Hf", 0.3575, 0.3977, 0.8117], ["O", 0.8128, 0.6376, 0.6733], ["O", 0.705, 0.6454, 0.8542], ["O", 0.9602, 0.3541, 0.9038], ["O", 0.0066, 0.5076, 0.6736], ["O", 0.0313, 0.0118, 0.9628], ["Al", 0.1203, 0.9217, 0.8213], ["Al", 0.9093, 0.4547, 0.8078], ["O", 0.3311, 0.1813, 0.9619], ["O", 0.3368, 0.6728, 0.9609], ["O", 0.2974, 0.3023, 0.7277], ["O", 0.3373, 0.3009, 0.9072], ["O", 0.5709, 0.5262, 0.7875], ["O", 0.3232, 0.6491, 0.6749], ["O", 0.4543, 0.596, 0.7366], ["Al", 0.0773, 0.3244, 0.7617], ["O", 0.7288, 0.4045, 0.8216], ["Al", 0.0301, 0.1682, 0.8301], ["O", 0.4992, 0.0125, 0.6748], ["Al", 0.404, 0.2329, 0.7468], ["O", 0.7999, 0.8136, 0.7972], ["O", 0.5126, 0.4988, 0.9628], ["Al", 0.6734, 0.162, 0.688], ["O", 0.9837, 0.9904, 0.6709], ["Hf", 0.5064, 0.2928, 0.9303], ["O", 0.7068, 0.0458, 0.9028], ["O", 0.975, 0.7495, 0.838], ["Al", 0.0738, 0.7442, 0.7678], ["Al", 0.7585, 0.2842, 0.7542], ["O", 0.6692, 0.3245, 0.6747], ["O", 0.9195, 0.2205, 0.8486], ["Hf", 0.145, 0.1277, 0.7032], ["Hf", 0.2535, 0.1196, 0.8758], ["O", 0.6192, 0.4918, 0.9097], ["O", 0.2102, 0.731, 0.7867], ["O", 0.1021, 0.8689, 0.8853], ["O", 0.6731, 0.8502, 0.9611], ["O", 0.0425, 0.0169, 0.8426], ["O", 0.3976, 0.1067, 0.901], ["O", 0.5693, 0.3776, 0.7319], ["O", 0.4447, 0.8561, 0.7369], ["O", 0.8446, 0.6933, 0.9616], ["Hf", 0.6614, 0.6677, 0.9369], ["Hf", 0.3412, 0.6916, 0.9152], ["O", 0.3841, 0.2413, 0.7874], ["O", 0.6747, 0.3551, 0.963], ["O", 0.433, 0.8844, 0.9012], ["O", 0.5034, 0.7736, 0.7948], ["Hf", 0.3124, 0.8968, 0.7078], ["Al", 0.5803, 0.5435, 0.7471], ["O", 0.8303, 0.1639, 0.962], ["O", 0.6762, 0.8267, 0.6718], ["O", 0.0477, 0.1724, 0.7906]]}, "definitions": "The barrier for holes is the channel's valence edge less the insulator's, and that for electrons is the insulator's conduction edge less the channel's. By our own rule, the glass's valence edge passes over one filled level for every 20 anions, which in oxides usually puts it 0.2 to 0.7 eV under the highest, and with nitrogen can put it further. Its conduction edge passes over up to as many empty levels that are spread over fewer than ten atoms.", "run_times": ["r²SCAN and HSE06 on the channel's crystal (8 atoms): 8 s on 16 vCPUs (Intel Xeon).", "melt, quench and vibrations of the glass with PET-MAD, 6 runs (110 atoms): 1,183 to 3,055 s each on 4 vCPUs (AMD EPYC, Intel Xeon).", "r²SCAN relaxation of the glass in the DFT code, 6 runs (110 atoms): 103 to 421 s each on 16 vCPUs (AMD EPYC, Intel Xeon).", "levels of the glass in the DFT code, once with HSE06 and twice with dielectric-dependent PBE0, 6 runs (110 atoms): 289 to 497 s each on 16 vCPUs (AMD EPYC).", "melt and quench of the insulator on the channel with PET-MAD, 10 runs (279 atoms): 923 to 3,108 s each on 16 vCPUs (AMD EPYC, Intel Xeon).", "r²SCAN relaxation of the stack in the DFT code, 10 runs (375 atoms): 205 to 587 s each on 16 vCPUs (AMD EPYC, Intel Xeon)."]}